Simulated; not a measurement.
{"formula": "PuH2CP2O6", "space_group": "C2/m", "property": "dielectric response", "method": {"name": "r²SCAN finite displacements for the vibrations and the Born charges, by forces and Berry phases, and HSE06 perturbation theory for the electronic permittivity, at 0 K, in its magnetic order and averaged over that order's domains", "program": "dft", "known_error": "In our tests of this method on magnetic insulators in which HSE06 gave a value, most of them with a U, the electronic permittivity was typically 5% from the measured one (12 crystals, whose mean errors reached 10%), and the static one typically 7% (15, many measured at room temperature, whose mean errors reached 21%), but no tested crystal was molecular or hydrogen-bonded."}, "notes": ["Perturbation theory here doesn't take r²SCAN with spin, so the electronic permittivity is HSE06's, on the same structure.", "Harmonic stretches of bonds to H lie several per cent above the real ones.", "Any group that turns in the real crystal, and would add to the static permittivity, is held here in one orientation.", "The indices and the reflectance, at normal incidence, hold well below the gap and above the vibrations, and the polarisability is by Clausius and Mossotti's relation. A single permittivity is a mean over directions, and the single index and the reflectance follow from the mean electronic permittivity. The principal indices are listed lowest first, and the birefringence is their spread.", "Tensors have x along a and y in the plane of a and b, and a Born tensor is that of the atom at its site's listed position, with a row for each direction of the field. An element's sites are numbered in the structure's order.", "The listed frequencies are harmonic, at Γ and transverse, with each degenerate set given once. Stability away from Γ wasn't calculated.", "The values leave out spin–orbit coupling.", "The remaining notes are on the crystal's structure and ground state.", "A partly filled 5f shell has several states in r²SCAN, and a calculation can end in one that is up to 0.1 eV per atom above the lowest, with another gap and another ranking of the magnetic orders.", "r²SCAN puts the filled 5f levels of plutonium too high and the empty ones too low, so the real gap may be much wider than r²SCAN's, as it was by 1.5 to 2 eV in our tests of three dioxides.", "r²SCAN can choose the wrong magnetic order, or give one to a crystal that really has none."], "caution": "Some of these results are doubtful; see the notes after them.", "values": {"static_permittivity": 8.19, "electronic_permittivity": 3.27, "ionic_permittivity": 4.92, "refractive_index": 1.81, "principal_refractive_indices": [1.733, 1.813, 1.879], "birefringence": 0.146, "reflectance_below_the_gap": 0.083, "electronic_polarisability_Å3_per_formula_unit": 14.4, "static_permittivity_tensor": [[8.69, 0, 0.81], [0, 6.47, 0], [0.81, 0, 9.41]], "electronic_permittivity_tensor": [[3.07, 0, 0.18], [0, 3.29, 0], [0.18, 0, 3.46]], "born_charges_e": [{"site": "Pu", "mean": 5.12, "tensor": [[5.2, 0, 0.32], [0, 4.37, 0], [-0.01, 0, 5.79]]}, {"site": "H1", "mean": 0.13, "tensor": [[0.16, 0, 0.07], [0, 0.1, 0], [-0.02, 0, 0.14]]}, {"site": "H2", "mean": 0.11, "tensor": [[0.19, 0, -0.01], [0, 0.08, 0], [0.08, 0, 0.05]]}, {"site": "C", "mean": -1.01, "tensor": [[-0.66, 0, -0.04], [0, -1.49, 0], [-0.12, 0, -0.88]]}, {"site": "P", "mean": 3.69, "tensor": [[2.9, 0.01, 0.31], [0.73, 3.7, -0.42], [0.75, 0.74, 4.48]]}, {"site": "O1", "mean": -1.74, "tensor": [[-1.69, -0.44, -0.46], [-0.49, -1.8, -0.49], [-0.47, -0.89, -1.72]]}, {"site": "O2", "mean": -2.11, "tensor": [[-1.1, 0.09, -0.49], [0.01, -1.66, 0.98], [-0.54, 0.99, -3.57]]}, {"site": "O3", "mean": -2.02, "tensor": [[-2.55, 0.33, 0.47], [0.3, -1.77, -0.6], [0.29, -0.79, -1.74]]}], "infrared_active_frequencies_cm-1": [119, 122, 141, 188, 192, 238, 242, 274, 281, 304, 326, 366, 399, 430, 469, 478, 499, 586, 612, 716, 778, 836, 946, 952, 989, 1027, 1067, 1070, 1181, 1211, 1398, 3026, 3082], "permittivity_that_each_adds": [0.04, 0.05, 1.4, 0.0, 1.09, 0.27, 0.06, 0.1, 0.13, 0.06, 0.09, 0.23, 0.01, 0.07, 0.19, 0.11, 0.09, 0.17, 0.03, 0.02, 0.01, 0.04, 0.1, 0.15, 0.01, 0.11, 0.26, 0.0, 0.0, 0.02, 0.0, 0.0, 0.0], "other_optical_frequencies_cm-1": [80, 87, 105, 131, 150, 155, 178, 199, 216, 235, 248, 270, 300, 334, 352, 376, 459, 467, 501, 513, 548, 646, 728, 791, 845, 952, 990, 1000, 1034, 1051, 1083, 1116, 1211, 1420, 3025, 3081], "highest_polar_longitudinal_frequency_cm-1": 3083}, "structure": {"cell": {"a": 8.258, "b": 13.754, "c": 5.399, "beta": 113.79}, "sites": [["Pu", "4g", 0, 0.2305, 0], ["H", "4i", 0.0942, 0, 0.7581], ["H", "4i", 0.3181, 0, 0.9844], ["C", "4i", 0.2296, 0, 0.7691], ["P", "8j", 0.2429, 0.3846, 0.3641], ["O", "8j", 0.0482, 0.3602, 0.2862], ["O", "8j", 0.1434, 0.12, 0.3329], ["O", "8j", 0.2015, 0.1922, 0.7982]], "relaxed_in": "r²SCAN", "starting_structure": "a calculated one from the Materials Project"}, "ground_state": {"method": "r²SCAN", "program": "dft", "energy_above_hull_meV_per_atom": 67, "magnetic_order": "ferromagnetic", "kind_of_order_is_decided_in_this_method": false}, "notes_on_the_results": {"notes": ["Of the 4.92 that the ions add to the mean permittivity, 1.40 comes from the vibration at 141 cm⁻¹ (kinetic energy 52% O, 31% Pu and 14% P) and 1.09 from that at 192 cm⁻¹ (41% O, 35% Pu and 13% P). The polar vibrations' mean frequency, weighted by what each adds and taken over inverse squares, is 204 cm⁻¹.", "The lowest optical vibration's kinetic energy is 82% Pu, and the highest one's 91% H.", "Where the gap without exact exchange is narrow or closed, as it is here, HSE06's electronic permittivity can be far off.", "The structure's symmetry forbids piezoelectricity.", "For comparison, the crystal was relaxed again and calculated wholly in PBEsol, with a U of 4 eV on Pu. Its volume there is 0.4% larger. Its gap on the k-mesh is then 1.75 eV. That gives a mean electronic permittivity of 3.68 and a static one of 8.46, with the lowest vibration at 75 cm⁻¹. That relaxation, and any run in PBEsol with phonons or Berry phases, count in this record's times, but not in its values.", "The remaining notes are on the crystal's structure and ground state.", "The ground state's moments on plutonium are the spins alone, without the orbital moments that spin–orbit coupling brings. The real moments on plutonium, and their order, may be quite different, or they may vanish.", "The magnetic order is undecided, since the lowest states are too close to rank with confidence.", "The gap depends on the order: in r²SCAN and on the same k-points, another state, with opposed spins and no net moment, has a gap that is 0.13 eV wider.", "A distortion to a lower symmetry strains the crystal by up to 1.0% and shifts atoms by up to 0.06 Å, which is averaged out in the structure that is given."]}, "run_times": {"this_property": ["r²SCAN finite-difference Γ-point phonons with their ground state, with its SCF unconverged (24 atoms, 60 k-points, spin-polarised): 98 s on 16 vCPUs (Intel Xeon).", "r²SCAN finite-difference Γ-point phonons with their ground state (24 atoms, 60 k-points, spin-polarised): 53 min on 16 vCPUs (Intel Xeon).", "r²SCAN single point with Berry-phase polarisation, with its SCF unconverged (24 atoms, 96 k-points, spin-polarised): 3.1 min on 16 vCPUs (Intel Xeon).", "r²SCAN single point with Berry-phase polarisation, 73 runs (24 atoms, 96 k-points, spin-polarised): 1.9 to 11 min each on 16 vCPUs, summing to 5.6 h.", "HSE06 single point (24 atoms, 24 k-points, spin-polarised): 19 min on 16 vCPUs (Intel Xeon).", "HSE06 DFPT permittivity and Born charges with their ground state (24 atoms, 24 k-points, spin-polarised): 23 min on 32 vCPUs (Intel Xeon).", "PBEsol+U single point, 4 runs (spin-polarised): from 30 s (48 atoms, 18 k-points) to 3.4 min (48 atoms, 100 k-points) on 16 vCPUs (AMD EPYC), summing to 5.9 min.", "PBEsol+U search for the lowest filling of the orbitals (48 atoms, 8 k-points, spin-polarised, light settings): 5.7 min on 4 vCPUs (AMD EPYC).", "PBEsol+U relaxation (48 atoms, 18 k-points, spin-polarised, 8 steps): 4.8 min on 16 vCPUs (AMD EPYC).", "PBEsol+U single point with band energies, 3 runs (24 atoms, 175 k-points, spin-polarised): from 49 s (bands at 15 k-points) to 72 s (bands at 153 k-points) on 16 vCPUs (AMD EPYC), summing to 3.1 min.", "PBEsol+U DFPT Γ-point phonons, permittivity and Born charges with their ground state (24 atoms, 60 k-points, spin-polarised): 73 min on 16 vCPUs (Intel Xeon).", "Together these used 145 vCPU-hours."]}}